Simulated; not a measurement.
{"formula": "ScMgCo4", "space_group": "F-43m", "property": "relaxed structure and formation energy", "method": {"name": "r²SCAN", "program": "dft", "known_error": "On magnetic metals in our tests, it missed measured formation enthalpies by 0.08 eV per atom and volumes by 2% on average. Its competing phases and elements may have used one too. Put on one zero, their energies agreed within 0.13 meV per atom in nine of ten, but about one magnetic run in fifty ended in another state."}, "notes": ["A learned potential took the relaxation's first steps, and DFT finished it. No distortion of lower symmetry was looked for, except any that an order of spins or orbitals brings, so the crystal may be unstable against one.", "The hull is built from a list of measured and predicted phases of these elements, in the same method. Most of those were relaxed by a learned potential and then loosely by DFT, which in a few left the potential's cell as it was.", "In our tests the cohesive energies of 22 transition metals missed by 0.4 eV per atom on average, and a compound carries its elements' errors in proportion.", "The states at the Fermi level are averaged over about 0.1 eV.", "The formation energy is relative to hcp Sc (ferromagnetic in r²SCAN, unlike the real metal; the moments lower that metal by about 40 meV per Sc atom), hcp Mg and ferromagnetic fcc Co (lower in r²SCAN than its usual form).", "Our list of phases has no other structure of this formula, so none was compared.", "r²SCAN puts the magnetic metals Cr, Fe and Co too low in energy beside many of their compounds, so one that has been made can seem unstable, most of all where that element is among its competing phases. In our tests, the formation energies of CoSb, Co₂P, Zr₂Co, HfCo₂, FeGe, FeSi and Cr₃Si lay about 0.1 to 0.2 eV per atom above measured ones, but those of Pt's alloys with Cr or Fe (CrPt₃, FePt, FePt₃ and Fe₃Pt) lay about as far below.", "r²SCAN can give a metal moments that are too large, or that the real one lacks, and can choose the wrong order."], "values": {"formation_energy_eV_per_atom": -0.159, "energy_above_hull_meV_per_atom": 0, "cohesive_energy_eV_per_atom": 4.27, "band_gap_eV": 0.0, "states_at_fermi_level_per_eV_per_atom": 1.03, "unenhanced_sommerfeld_coefficient_mJ_per_K2_per_mol_of_atoms": 2.42, "density_g_per_cm3": 6.27, "volume_Å3_per_atom": 13.45, "magnetic_order": "ferromagnetic", "kind_of_order_is_decided_in_this_method": true, "net_moment_μB_per_formula_unit": 5.63, "dimensions_of_bonding": 3, "is_polar": false, "nearest_neighbours_Å": {"Co–Co": 2.42, "Mg–Co": 2.84, "Sc–Co": 2.84}, "neighbours": {"Sc": "12 Co at 2.84 Å and 4 Mg at 2.97 Å", "Mg": "12 Co at 2.84 Å and 4 Sc at 2.97 Å", "Co": "6 Co (3 at 2.42 and 3 at 2.43 Å), 3 Sc at 2.84 Å and 3 Mg at 2.84 Å [icosahedron]"}, "lowest_mixture_of_other_formulas": [{"formula": "Sc3MgCo8", "space_group": "R3m", "share_of_atoms": 0.667, "formation_energy_eV_per_atom": -0.217, "structure_is_from": "Alexandria"}, {"formula": "Co", "share_of_atoms": 0.222}, {"formula": "Mg", "share_of_atoms": 0.111}], "energy_above_that_mixture_meV_per_atom": -15}, "structure": {"cell": {"a": 6.86}, "sites": [["Sc", "4a", 0, 0, 0], ["Mg", "4c", 0.25, 0.25, 0.25], ["Co", "16e", 0.6252, 0.6252, 0.6252]], "relaxed_in": "r²SCAN", "before_relaxation": {"source": "a calculated one from the Open Quantum Materials Database", "space_group": "F-43m", "cell": {"a": 6.835}, "sites": [["Sc", "4a", 0, 0, 0], ["Mg", "4c", 0.25, 0.25, 0.25], ["Co", "16e", 0.6248, 0.6248, 0.6248]]}}, "notes_on_the_results": {"notes": ["The relaxed crystal is itself among the listed phases, one from OQMD."]}, "run_times": {"relaxation_and_ground_state": ["The learned potential PET-OMat, first guess at the structure, which DFT may not use (6 atoms): 10 s on 4 vCPUs (AMD EPYC).", "r²SCAN single point, 3 runs (6 atoms, spin-polarised): from 14 s (5×5×5 k-mesh) to 58 s (8×8×8 k-mesh, light settings) on 4 vCPUs, summing to 90 s.", "r²SCAN relaxation (6 atoms, 8×8×8 k-mesh, spin-polarised, 6 steps): 20 s on 4 vCPUs (AMD EPYC).", "r²SCAN relaxation, 2 runs (12 atoms, 256 k-points, spin-polarised): 17 s (6 steps) and 39 s (8 steps) on 16 vCPUs (AMD EPYC).", "r²SCAN single point, 8 runs: from 6 s (6 atoms, 8×8×8 k-mesh, light settings) to 38 s (12 atoms, 256 k-points, spin-polarised, light settings) on 4 vCPUs, summing to 3.0 min.", "r²SCAN single point (12 atoms, 500 k-points, spin-polarised): 23 s on 16 vCPUs (AMD EPYC).", "r²SCAN single point with band energies (6 atoms, 10×10×10 k-mesh, bands at 108 k-points, spin-polarised): 26 s on 4 vCPUs (AMD EPYC).", "Together these used 43 vCPU-minutes."]}}